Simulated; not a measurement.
{"formula": "Bi12TiO20", "space_group": "I23", "property": "relaxed structure and ground state", "method": {"name": "r²SCAN0", "program": "dft", "in_general": "The crystal is relaxed with density functional theory in a plane-wave PAW code, using r²SCAN0, a hybrid of r²SCAN with a quarter of exact exchange, with spin. DFT starts from a learned potential's guess (PET-MAD or PET-OMat) where that lies near the starting structure, and from the starting structure too where the guess goes far. A few collinear magnetic orders are tried wherever a moment survives, and the relaxation keeps the starting symmetry unless such an order lowers it. All this is at 0 K, for perfectly ordered crystals, without zero-point energy, spin–orbit coupling, a Hubbard U or long-range dispersion forces. Here r²SCAN relaxes each crystal first and searches its magnetic orders. r²SCAN0 then relaxes it again on a coarser k-mesh, and its energy is corrected to the usual mesh by the change that r²SCAN shows between the two. In HSE06, where we tested it, that leaves an error of about 2 meV per atom in an insulator, and up to 20 in a metal. Where both functionals give a crystal no moments and a gap of over 0.15 eV, and r²SCAN shows that the coarser mesh displaces its structure, that is corrected in the same way.", "caveats": ["Spin–orbit coupling, which is left out, may narrow this gap. In our tests on 266 insulators with bismuth, pooled over methods from PBE and r²SCAN to hybrids and G₀W₀, it took 0.45 eV off the gap in the median, and up to 1.7."]}, "structure": {"cell": {"a": 10.165}, "sites": [["Bi", "24f", 0.0171, 0.1767, 0.3188], ["Ti", "2a", 0, 0, 0], ["O", "8c", 0.1922, 0.1922, 0.1922], ["O", "8c", 0.3971, 0.3971, 0.3971], ["O", "24f", 0.014, 0.3654, 0.7451]], "relaxed_in": "r²SCAN0", "starting_structure": "a calculated one from the Materials Project", "before_relaxation": {"space_group": "I23", "cell": {"a": 10.18}, "sites": [["Bi", "24f", 0.0148, 0.1766, 0.3195], ["Ti", "2a", 0, 0, 0], ["O", "8c", 0.1941, 0.1941, 0.1941], ["O", "8c", 0.3961, 0.3961, 0.3961], ["O", "24f", 0.0114, 0.3679, 0.7515]]}}, "values": {"volume_Å3_per_atom": 15.91, "density_g_per_cm3": 9.09, "band_gap_eV": 4.63, "least_direct_gap_eV": 5.04, "magnetic_order": "none"}, "notes_on_the_results": {"notes": ["Relaxed Bi₁₂TiO₂₀: space group I23, 33 atoms in the primitive cell, 15.91 Å³ per atom, 9.09 g/cm³", "Neighbours: Bi has 5 O (3 at 2.05 to 2.20 and 2 at 2.61 to 2.62 Å) [1 more O at 3.14 Å]. Ti has 4 O at 1.81 Å [TiO₄ tetrahedron]. O1 has 3 Bi at 2.20 Å. O2 has 1 Ti at 1.81 Å and 3 Bi at 2.62 Å. O3 has 3 Bi (1 at 2.05, 1 at 2.19 and 1 at 2.61 Å, the nearest two 122° apart). The shortest Bi–Bi distance is 3.61 Å and Bi–Ti 3.71 Å.", "Formation energy: −1.399 eV per atom, from rhombohedral Bi (space group R-3m), ω-Ti (space group P6/mmm; r²SCAN0 puts this form 25 meV per atom lower than hcp Ti) and O₂ molecules.", "Magnetism: no moments.", "r²SCAN had relaxed the crystal to 16.16 Å³ per atom.", "Band gap (r²SCAN0): 4.63 eV, indirect, from Γ to H. The least direct gap is 5.04 eV, at a point near k = (0.54, 0, 0). Spin–orbit coupling, which is left out, may narrow this gap. In our tests on 266 insulators with bismuth, pooled over methods from PBE and r²SCAN to hybrids and G₀W₀, it took 0.45 eV off the gap in the median, and up to 1.7. On this structure r²SCAN's gap is 2.97 eV, and its least direct gap is 3.36 eV. Here k is in the reciprocal axes of the conventional cell."]}, "run_times": {"this_calculation": ["The learned potential PET-MAD, first guess at the structure, which DFT may not use (33 atoms): 13 s on 4 vCPUs (AMD EPYC).", "r²SCAN single point, 2 runs (33 atoms, 3×3×3 k-mesh): 12 s and 33 s (spin-polarised) on 4 vCPUs (AMD EPYC).", "r²SCAN single point (33 atoms, 5×5×5 k-mesh): 12 s on 16 vCPUs (AMD EPYC).", "r²SCAN relaxation, 2 runs (33 atoms): 12 s (3×3×3 k-mesh, 6 steps) and 15 s (5×5×5 k-mesh, 2 steps) on 16 vCPUs (AMD EPYC).", "r²SCAN0 relaxation (33 atoms, 3×3×3 k-mesh, 7 steps): 4.1 min on 16 vCPUs (AMD EPYC).", "r²SCAN single point with band energies, 3 runs (33 atoms, 3×3×3 k-mesh): from 19 s (bands at 33 k-points) to 37 s (bands at 25 k-points) on 16 vCPUs, summing to 89 s.", "r²SCAN0 single point with band energies (33 atoms, 3×3×3 k-mesh, bands at 2 k-points): 6.0 min on 16 vCPUs (Intel Xeon).", "Together these used 3.3 vCPU-hours."]}}